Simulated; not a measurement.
{"formula": "AlAs", "crystal": "AlAs", "space_group": "F-43m", "property": "how much a point defect lowers the lattice thermal conductivity", "of": {"defect": "P on As's site", "site": "4c (0.25, 0.25, 0.25)", "charge": 0, "unpaired_electrons": 0, "guest's_distance_from_that_site_in_r²SCAN_Å": 0.0, "masses_amu": {"P": 31.0, "As": 74.9}, "1e20_per_cm3_as_percent_of_the_atoms": 0.23}, "series": ["Defects on As's site in AlAs, at a charge of 0, as scatterers of heat", "P on As's site in AlAs, at each charge, as a scatterer of heat", "P on As's site in different crystals, at a charge of 0, as a scatterer of heat"], "method": {"programs": "VASP 6.6.1 for the forces, phono3py 4.13 for three-phonon scattering and the Boltzmann equation, FourPhonon 1.3 for four-phonon scattering, and our own scripts for the sum over the three lowest branches, isotope scattering (by Tamura's formula), relaxations, force constants and T-matrix", "steps": ["The defect's spin and starting structure were taken from a separate search of ours in VASP, among several structures. By that search's energies in r²SCAN, set against HSE06's band edges, this is its stable charge for Fermi levels from 0 to 2.09 eV above the valence-band top, in a gap of 2.09 eV.", "It was relaxed in r²SCAN in supercells of 64 and 216 sites, and from r²SCAN's structure in HSE06 and in PBEsol in 64, each at that method's own lattice constants. Since one k-point can distort a defect in the small supercell, r²SCAN relaxed it there with 4 symmetric ones, and the force that one alone then leaves was taken out of the other two methods' relaxations. Its distances and stretching constants are given for the large supercell in r²SCAN, and for the small one in the other two.", "In each of those, force constants were calculated for the guest and its first neighbours, and for any far-moved or spin-bearing atoms and their neighbours, by moves of ±0.02 Å, with symmetry used for equivalent atoms. In r²SCAN's small supercell that was done for the nearest 17 atoms, out to about the second neighbours, and every method takes the outer ones' part from there. HSE06 and PBEsol take the change from the small supercell to the large one from r²SCAN. Further out, to about 11 Å, the change in the force constants comes from the defect's strain and the pure crystal's third-order constants.", "Each phonon's rate of scattering is the T-matrix's, which holds to all orders for one defect in an endless crystal (after Mingo and others, 2010). It's averaged over the defect's orientations, multiplied by the concentration, and added to the phonon's other rates. A rate that is given for a frequency is a weighted mean over the phonons within about 12% of it, each scaled to it as the fourth power (or within about 20% and as the square, for the pure crystal's). So near a sharp resonance it can be far from the rate at that very frequency. Mass and bonds interfere, so their separate parts don't add up to the whole. A resonance here is a frequency at which one scattering channel's phase shift rises through an odd multiple of π/2, where that channel scatters as strongly as it can. It may be sharp or very broad, and is counted only if the shift goes on by at least 0.1π before it falls back. The shifts are found with the crystal's spectrum smoothed over about 0.2% of its highest frequency, so a resonance that needs a sharper feature of that spectrum, such as a flat band's edge, isn't counted. In 200 tests on coarser grids of frequencies and wavevectors, 96% gave the same result within 3%. In the others the lowest resonance moved by up to 60%, or was found on only one grid.", "The pure crystal was relaxed in each method, at 0 K and with no thermal expansion. HSE06's was relaxed in r²SCAN with the hybrid's change in the forces and stress added, as found in a supercell of 64 atoms.", "Its harmonic force constants come from moving each atom by ±0.02 Å, in r²SCAN in a supercell of 216 atoms. HSE06's and PBEsol's are those, plus the method's own difference from r²SCAN in 64 atoms. Each supercell has one k-point, away from Γ, and a cutoff of 420 eV. The dipoles' long-range part has VASP's Born charges in PBEsol, and the electronic permittivity in r²SCAN from our DFT code. It's multiplied by 0.99 in HSE06 and 0.89 in PBEsol, as fitted to their distant force constants.", "Its third- and fourth-order constants were fitted to the forces in small, randomly shaken supercells, in r²SCAN and in PBEsol. HSE06 has no fit of its own. It takes r²SCAN's, with the third order multiplied by 1.01, the ratio of the two methods' cubic forces in one shaken supercell.", "The conductivity is the lattice's alone, with three-phonon, four-phonon and natural isotope scattering, and is a mean over directions unless one is named. Relaxation times were summed over a mesh of 29,791 wavevectors, except in the three lowest branches, which our own script summed over 6,000 distinct ones that crowd towards Γ. There the three- and four-phonon rates are interpolated, with the three-phonon ones near Γ calculated on meshes two and four times as fine. For longer waves than were calculated, both are taken to fall as the square of the frequency. What the full solution of the Boltzmann equation adds to the relaxation times' result was taken from a mesh of 9,261 wavevectors, and the tunnelling between branches was added."], "known_error": "This method missed our pass mark against measurements at 300 K. For 11 impurities that give few free carriers, r²SCAN's added thermal resistivity is typically off by a factor of 1.6, either way, where the mark was 1.5. The worst three are off by 2.5 to 3, and the conductivity itself typically by 22%. Of 21 pairs of their samples that differ clearly, 15 are in the right order. A twelfth impurity gave no result. The change in the force constants is cut off beyond the nearest atoms, in every method alike. Against r²SCAN's own forces for a frozen sound wave, on ten dopants, that put the bonds' part of the scattering off by about 10% in the middle of the acoustic band, and by a typical factor of 1.5 (2.7 at worst) at the lowest frequencies tested, either way. Against published calculations of 12 defects, r²SCAN's added resistivity is within 40% for nine. For three shallow dopants it's about two to four times smaller than theirs, which we haven't explained."}, "results": {"r²SCAN": {"mean_conductivity_at_300_K_W_per_m_K": {"pure": 99.9, "1e17 per cm³": 99.9, "1e18 per cm³": 99.1, "1e19 per cm³": 92.3, "1e20 per cm³": 64.1, "1e21 per cm³": 28.0}, "defects_per_cm3_that_lower_it_by": {"a tenth": 1.4e+19, "half": 2.3e+20}, "with_1e20_defects_per_cm3": {"fall_at_300_K_percent": 36, "added_thermal_resistivity_at_300_K_m_K_per_kW": 5.6, "conductivity_at_300_K_with_part_of_the_scattering_W_per_m_K": {"the change of mass alone": 66.2, "the change of the bonds alone": 94.4}, "other_conductivities_W_per_m_K": {"at 200 K": {"pure": 173, "with_defects": 94.2}, "at 400 K": {"pure": 68.4, "with_defects": 48.6}, "at 600 K": {"pure": 39.9, "with_defects": 32.0}, "with boundaries that limit free paths to 20 nm, at 300 K": {"pure": 9.52, "with_defects": 8.22}, "with boundaries that limit free paths to 100 nm, at 300 K": {"pure": 27.6, "with_defects": 20.3}, "with boundaries that limit free paths to 1000 nm, at 300 K": {"pure": 68.7, "with_defects": 43.5}}, "below_which_half_of_the_heat_is_carried_by_relaxation_times_at_300_K": {"frequency_THz": {"pure": 2.5}, "free_path_nm": {"pure": 350}}, "mean_scattering_rates_of_phonons_at_300_K_per_ns": {"0.5 THz": {"by_the_defects": 0.0055, "by_their_mass_alone": 0.0053, "by_their_bonds_alone": 0.00019, "in_the_pure_crystal": 1.0}, "1 THz": {"by_the_defects": 0.093, "by_their_mass_alone": 0.088, "by_their_bonds_alone": 0.0034, "in_the_pure_crystal": 3.3}, "1.5 THz": {"by_the_defects": 0.52, "by_their_mass_alone": 0.48, "by_their_bonds_alone": 0.026, "in_the_pure_crystal": 4.8}, "2 THz": {"by_the_defects": 2.0, "by_their_mass_alone": 1.7, "by_their_bonds_alone": 0.14, "in_the_pure_crystal": 7.1}, "3 THz": {"by_the_defects": 17, "by_their_mass_alone": 14, "by_their_bonds_alone": 2.6, "in_the_pure_crystal": 18}, "4 THz": {"by_the_defects": 49, "by_their_mass_alone": 40, "by_their_bonds_alone": 3.9, "in_the_pure_crystal": 54}}}, "lowest_resonance": "none up to 4.5 THz, below which over 90% of the pure crystal's heat is carried", "the_guest's_neighbours": [{"to": "4 Al", "distance_Å": 2.39, "stretching_constant_eV_per_Å2": 5.7}], "As's_neighbours_in_the_pure_crystal": [{"to": "4 Al", "distance_Å": 2.46, "stretching_constant_eV_per_Å2": 5.8}], "principal_stiffnesses_against_moving_that_atom_alone_eV_per_Å2": {"P": [11.4, 11.4, 11.4], "As in the pure crystal": [11.1, 11.1, 11.1]}}, "HSE06": {"mean_conductivity_at_300_K_W_per_m_K": {"pure": 99.6, "1e17 per cm³": 99.5, "1e18 per cm³": 98.7, "1e19 per cm³": 92.1, "1e20 per cm³": 64.3, "1e21 per cm³": 27.9}, "defects_per_cm3_that_lower_it_by": {"a tenth": 1.4e+19, "half": 2.3e+20}, "with_1e20_defects_per_cm3": {"fall_at_300_K_percent": 35, "added_thermal_resistivity_at_300_K_m_K_per_kW": 5.5, "conductivity_at_300_K_with_part_of_the_scattering_W_per_m_K": {"the change of mass alone": 66.4, "the change of the bonds alone": 94.2}, "other_conductivities_W_per_m_K": {"at 200 K": {"pure": 173, "with_defects": 94.8}, "at 400 K": {"pure": 68.3, "with_defects": 48.7}, "at 600 K": {"pure": 40.2, "with_defects": 32.2}, "with boundaries that limit free paths to 20 nm, at 300 K": {"pure": 9.58, "with_defects": 8.25}, "with boundaries that limit free paths to 100 nm, at 300 K": {"pure": 27.6, "with_defects": 20.2}, "with boundaries that limit free paths to 1000 nm, at 300 K": {"pure": 68.2, "with_defects": 43.4}}, "below_which_half_of_the_heat_is_carried_by_relaxation_times_at_300_K": {"frequency_THz": {"pure": 2.5}, "free_path_nm": {"pure": 360}}, "mean_scattering_rates_of_phonons_at_300_K_per_ns": {"0.5 THz": {"by_the_defects": 0.0055, "by_their_mass_alone": 0.0053, "by_their_bonds_alone": 0.0002, "in_the_pure_crystal": 1.1}, "1 THz": {"by_the_defects": 0.094, "by_their_mass_alone": 0.089, "by_their_bonds_alone": 0.0037, "in_the_pure_crystal": 3.3}, "1.5 THz": {"by_the_defects": 0.53, "by_their_mass_alone": 0.48, "by_their_bonds_alone": 0.028, "in_the_pure_crystal": 4.5}, "2 THz": {"by_the_defects": 2.0, "by_their_mass_alone": 1.8, "by_their_bonds_alone": 0.15, "in_the_pure_crystal": 7.2}, "3 THz": {"by_the_defects": 18, "by_their_mass_alone": 15, "by_their_bonds_alone": 2.9, "in_the_pure_crystal": 19}, "4 THz": {"by_the_defects": 50, "by_their_mass_alone": 41, "by_their_bonds_alone": 4.0, "in_the_pure_crystal": 46}}}, "lowest_resonance": {"frequency_THz": 4.4}, "the_guest's_neighbours": [{"to": "4 Al", "distance_Å": 2.4, "stretching_constant_eV_per_Å2": 5.7}], "As's_neighbours_in_the_pure_crystal": [{"to": "4 Al", "distance_Å": 2.46, "stretching_constant_eV_per_Å2": 5.9}], "principal_stiffnesses_against_moving_that_atom_alone_eV_per_Å2": {"P": [11.6, 11.6, 11.6], "As in the pure crystal": [11.3, 11.3, 11.3]}}, "PBEsol": {"mean_conductivity_at_300_K_W_per_m_K": {"pure": 70.6, "1e17 per cm³": 70.6, "1e18 per cm³": 70.2, "1e19 per cm³": 67.0, "1e20 per cm³": 51.0, "1e21 per cm³": 24.3}, "defects_per_cm3_that_lower_it_by": {"a tenth": 2.2e+19, "half": 3.8e+20}, "with_1e20_defects_per_cm3": {"fall_at_300_K_percent": 28, "added_thermal_resistivity_at_300_K_m_K_per_kW": 5.4, "conductivity_at_300_K_with_part_of_the_scattering_W_per_m_K": {"the change of mass alone": 52.6, "the change of the bonds alone": 67.9}, "other_conductivities_W_per_m_K": {"at 200 K": {"pure": 122, "with_defects": 77.6}, "at 400 K": {"pure": 48.3, "with_defects": 37.7}, "at 600 K": {"pure": 28.2, "with_defects": 24.1}, "with boundaries that limit free paths to 20 nm, at 300 K": {"pure": 8.2, "with_defects": 7.13}, "with boundaries that limit free paths to 100 nm, at 300 K": {"pure": 21.5, "with_defects": 16.3}, "with boundaries that limit free paths to 1000 nm, at 300 K": {"pure": 47.8, "with_defects": 33.6}}, "below_which_half_of_the_heat_is_carried_by_relaxation_times_at_300_K": {"frequency_THz": {"pure": 2.1}, "free_path_nm": {"pure": 310}}, "mean_scattering_rates_of_phonons_at_300_K_per_ns": {"0.5 THz": {"by_the_defects": 0.007, "by_their_mass_alone": 0.0067, "by_their_bonds_alone": 0.00028, "in_the_pure_crystal": 1.4}, "1 THz": {"by_the_defects": 0.12, "by_their_mass_alone": 0.11, "by_their_bonds_alone": 0.0056, "in_the_pure_crystal": 3.4}, "1.5 THz": {"by_the_defects": 0.73, "by_their_mass_alone": 0.65, "by_their_bonds_alone": 0.049, "in_the_pure_crystal": 5.1}, "2 THz": {"by_the_defects": 3.6, "by_their_mass_alone": 2.9, "by_their_bonds_alone": 0.4, "in_the_pure_crystal": 14}, "3 THz": {"by_the_defects": 34, "by_their_mass_alone": 26, "by_their_bonds_alone": 5.4, "in_the_pure_crystal": 35}, "4 THz": {"by_the_defects": 77, "by_their_mass_alone": 63, "by_their_bonds_alone": 8.1, "in_the_pure_crystal": 43}}}, "lowest_resonance": {"frequency_THz": 4.0}, "the_guest's_neighbours": [{"to": "4 Al", "distance_Å": 2.4, "stretching_constant_eV_per_Å2": 5.6}], "As's_neighbours_in_the_pure_crystal": [{"to": "4 Al", "distance_Å": 2.46, "stretching_constant_eV_per_Å2": 5.8}], "principal_stiffnesses_against_moving_that_atom_alone_eV_per_Å2": {"P": [10.8, 10.8, 10.8], "As in the pure crystal": [10.4, 10.4, 10.4]}}}, "agreement": "At 300 K, 1e20 of these defects per cm³ lower the mean conductivity by 36% in r²SCAN, 35% in HSE06 and 28% in PBEsol. So the methods agree closely on the added resistivity, whose largest value is 1.03 times the smallest. Beside that of the As that it replaces, the guest's mean stiffness is 3% higher in r²SCAN, 3% higher in HSE06 and 4% higher in PBEsol. In every method the change of mass alone scatters more than that of the bonds. The lowest resonance is at 4.4 THz in HSE06 and 4.0 THz in PBEsol, but r²SCAN has none in the range that was searched.", "structure": {"host": {"cell_in_Å": {"r²SCAN": {"a": 5.677}, "HSE06": {"a": 5.676}, "PBEsol": {"a": 5.682}}, "sites_in_r²SCAN": [["Al", "4a", 0.0, 0.0, 0.0], ["As", "4c", 0.25, 0.25, 0.25]], "starting_structure": "a measured one from the Crystallography Open Database"}, "the_guest's_place_in_r²SCAN_as_fractions_of_the_cell": [0.25, 0.25, 0.25], "nearby_atoms_in_r²SCAN_in_Å_from_the_guest_with_x_along_a_and_y_in_the_plane_of_a_and_b": [["P", 0.0, 0.0, 0.0], ["Al", -1.38, -1.38, -1.38], ["Al", 1.38, 1.38, -1.38], ["Al", 1.38, -1.38, 1.38], ["Al", -1.38, 1.38, 1.38], ["As", 2.82, 2.82, 0.0], ["As", -2.82, -2.82, 0.0], ["As", -2.82, 0.0, -2.82], ["As", 0.0, 2.82, -2.82], ["As", 2.82, 0.0, 2.82], ["As", 0.0, -2.82, 2.82], ["As", 2.82, -2.82, 0.0], ["As", 0.0, -2.82, -2.82], ["As", 2.82, 0.0, -2.82], ["As", -2.82, 2.82, 0.0], ["As", -2.82, 0.0, 2.82], ["As", 0.0, 2.82, 2.82]]}, "notes": {"on all the methods": ["These values are for this defect alone, spread at random, with no clusters or precipitates. The higher concentrations may be far more than the crystal can dissolve.", "Spin–orbit coupling is left out.", "In r²SCAN, the added resistivity at 1e20 per cm³ changes by 0.67% without the finest mesh of wavevectors, by relaxation times, and by 0.24% if the second neighbours' own force constants come from the strain alone.", "The pure crystal's own force constants and scattering rates were calculated once beforehand, in 100 core-hours, which the runs below leave out."]}, "run_times": ["r²SCAN relaxation in VASP, 2 runs (64 to 216 atoms): 387 to 425 s each on 32 vCPUs (AMD EPYC, Intel Xeon).", "r²SCAN relaxation in VASP (64 atoms): 65 s on 16 vCPUs (AMD EPYC).", "r²SCAN force constants in VASP (64 atoms): 454 s on 16 vCPUs (AMD EPYC).", "the change in the force constants, and the supercell's stability, 4 runs: 2 s each on 4 vCPUs (AMD EPYC, Intel Xeon).", "r²SCAN force constants in VASP, 2 runs (216 atoms): 1,510 to 2,071 s each on 32 vCPUs (AMD EPYC).", "the T-matrix, and the Boltzmann equation in phono3py, 3 runs: 275 to 461 s each on 16 vCPUs (AMD EPYC).", "the scattering's phase shifts, for any resonances, 3 runs: 83 to 91 s each on 16 vCPUs (AMD EPYC, Intel Xeon).", "HSE06 relaxation in VASP (64 atoms): 207 s on 16 vCPUs (AMD EPYC).", "HSE06 force constants in VASP (64 atoms): 930 s on 16 vCPUs (AMD EPYC).", "PBEsol relaxation in VASP (64 atoms): 43 s on 16 vCPUs (AMD EPYC).", "PBEsol force constants in VASP (64 atoms): 161 s on 16 vCPUs (AMD EPYC)."]}